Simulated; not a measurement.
{"formula": "Y6MnBi2", "space_group": "P-62m", "property": "orbital make-up of the electronic states", "method": {"name": "r²SCAN+rVV10, with Löwdin's projections of the states", "program": "our DFT code", "known_error": "In our tests on 61 crystals, our DFT code and VASP agreed within 0.05 eV on a centre and 1 point on a share nine times in ten, but another choice of orbitals often changes a share by 10 to 60% of itself, and typically moves a centre by 0.1 eV, or by 0.3 for an early metal's d and 0.7 for a metal's p."}, "notes": ["Our DFT code projects the states on free atoms' orbitals, made orthogonal by Löwdin's method, and our own script averages over energy, so counts and shares are approximate.", "A shell's centre is the mean energy of the middle 80% of its filled states, over all its element's atoms, and its marks are the means around their 10% and 90% points. Its count includes its share of the bonds, so a formally empty shell has one too.", "Energies are from the Fermi level, and states are counted down to −12 eV, or −17 for Y 4d, Bi 6s and Bi 6p. A shell may have gaps between its marks, so its centre is a mean and needn't be a level. Weight in a distant band can pull a mark far out, and the centre too.", "Densities of states are of both spins, and are converged to about 5%, except beside narrow peaks and in dips. Those at the Fermi level are averaged over about 0.1 eV, so beside a steep edge they take in its tail.", "The rest of the states lies in shells that aren't named, such as most elements' outer s, or in no orbital, as between the atoms. Most metals' empty p shells aren't projected on, so their neighbours' counts and shares take in part of that weight.", "The d shell of Y is wide enough to take in part of the neighbours' states, so its weight in the filled states and at the Fermi level can be too high.", "These states are calculated without spin–orbit coupling, which would split Bi 6p.", "The remaining notes are on the crystal's structure and ground state.", "r²SCAN+rVV10 can give a metal moments that are too large, or that the real one lacks, and can choose the wrong order."], "structure": {"cell": {"a": 8.248, "c": 4.405}, "sites": [["Y", "3f", 0.4025, 0, 0], ["Y", "3g", 0.7614, 0, 0.5], ["Mn", "1a", 0, 0, 0], ["Bi", "2d", "1/3", "2/3", 0.5]], "relaxed_in": "r²SCAN+rVV10", "starting_structure": "a calculated one from the Materials Project"}, "values": {"filled_shells": {"Y 4d": {"electrons_per_atom": 2.1, "centre_eV": -1.69, "lower_mark_eV": -4.4, "upper_mark_eV": -0.5}, "Mn 3d": {"electrons_per_atom": 5.5, "centre_eV": -3.2, "lower_mark_eV": -3.5, "upper_mark_eV": -1.5}, "Bi 6s": {"electrons_per_atom": 1.6, "centre_eV": -11.56, "lower_mark_eV": -11.8, "upper_mark_eV": -10.7}, "Bi 6p": {"electrons_per_atom": 3.9, "centre_eV": -3.18, "lower_mark_eV": -4.4, "upper_mark_eV": -1.7}}, "states_at_the_fermi_level_per_eV_per_atom": 0.3, "mean_states_per_eV_per_atom_in_ranges_from_the_fermi_level": {"−1.5 to 0 eV": 0.77, "−0.3 to 0 eV": 0.28, "0 to 0.3 eV": 0.61, "0 to 1.5 eV": 1.01}, "shares_at_the_fermi_level_percent": {"Y 4d": 84, "Mn 3d": 4, "Bi 6p": 3, "the rest": 9}, "states_at_the_fermi_level_per_eV_per_atom_of_its_element": {"Y 4d": 0.38, "Mn 3d": 0.1, "Bi 6s": 0.002, "Bi 6p": 0.04}}, "ground_state": {"method": "r²SCAN+rVV10", "program": "our DFT code", "energy_above_hull_meV_per_atom": 0, "magnetic_order": "ferrimagnetic"}, "notes_on_the_results": {"notes": ["Within 1.5 eV of the Fermi level the density of states, per eV and atom and averaged over about 0.1 eV, is highest (1.30) at +0.90 eV. Within 1.5 eV of the Fermi level it is lowest (0.28) at −0.15 eV."]}, "run_times": {"this_property": ["Our DFT code, r²SCAN+rVV10 single point with density of states (9 atoms, 200 k-points, 1,215-point k-mesh for the density of states, spin-polarised): 71 s on 16 vCPUs (AMD EPYC)."]}}